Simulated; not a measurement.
{"formula": "Cs3Bi7Se12", "space_group": "Cm", "property": "electric field gradients and quadrupole couplings", "method": {"name": "r²SCAN+rVV10", "program": "dft", "known_error": "In our tests on 74 crystals, 83 quadrupole couplings of various elements lay typically 10% from the measured ones, and within 25% four times in five, though small ones can be far off."}, "notes": ["The gradients are for atoms at rest. Vzz is the tensor's principal value of largest size. A coupling is the size of eQVzz/h, for the isotope's tabulated quadrupole moment Q (Stone, IAEA, INDC(NDS)-0833, 2021, and for Bi arXiv:2503.19488). A site's number counts its element's sites in the structure's order. The gradients are calculated with harder PAW data than usual, which can change the gradients at elements other than Bi by about a tenth.", "Spin–orbit coupling is left out, which can move the gradients at and beside Bi. In our tests it moved some heavy elements' by next to nothing, and Bi's in Bi₂Se₃ by over half.", "The remaining notes are on the crystal's structure and ground state.", "The ground state's band edges weren't searched for again with spin–orbit coupling, so its gap with that may be too wide. The ground state's two gaps alone don't show whether spin–orbit coupling has inverted the bands.", "Without spin–orbit coupling, the gap in r²SCAN+rVV10 of a compound of Pb, Bi or Po can be far wider than the real one, as it is in PbTe and Bi₂Te₃.", "With spin–orbit coupling a gap in r²SCAN+rVV10 is usually too narrow, unless the bands are inverted, so it needn't be nearer the real one than the gap without."], "caution": "Some of these results are doubtful; see the notes after them.", "values": {"sites": {"Cs1": {"Vzz_1e21_V_per_m2": -8.51, "asymmetry": 0.89, "isotope": "133Cs", "quadrupole_coupling_size_MHz": 0.706, "highest_NQR_line_MHz": 0.138}, "Cs2": {"Vzz_1e21_V_per_m2": 8.06, "asymmetry": 0.98, "isotope": "133Cs", "quadrupole_coupling_size_MHz": 0.669, "highest_NQR_line_MHz": 0.129}, "Cs3": {"Vzz_1e21_V_per_m2": -11.5, "asymmetry": 0.25, "isotope": "133Cs", "quadrupole_coupling_size_MHz": 0.954, "highest_NQR_line_MHz": 0.203}, "Bi1": {"Vzz_1e21_V_per_m2": 1.78, "asymmetry": 0.82, "Vzz_axis": "at 58° to its shortest bond (to Se)", "isotope": "209Bi", "quadrupole_coupling_size_MHz": 18.2, "highest_NQR_line_MHz": 2.86}, "Bi2": {"Vzz_1e21_V_per_m2": -7.51, "asymmetry": 0.26, "Vzz_axis": "towards a neighbouring Se", "isotope": "209Bi", "quadrupole_coupling_size_MHz": 76.7, "highest_NQR_line_MHz": 12.7}, "Bi3": {"Vzz_1e21_V_per_m2": 27.0, "asymmetry": 0.1, "Vzz_axis": "towards a neighbouring Se", "isotope": "209Bi", "quadrupole_coupling_size_MHz": 275, "highest_NQR_line_MHz": 45.8}, "Bi4": {"Vzz_1e21_V_per_m2": -5.84, "asymmetry": 0.4, "Vzz_axis": "towards a neighbouring Se", "isotope": "209Bi", "quadrupole_coupling_size_MHz": 59.6, "highest_NQR_line_MHz": 9.81}, "Bi5": {"Vzz_1e21_V_per_m2": 1.11, "asymmetry": 0.64, "Vzz_axis": "at 43° to its shortest bond (to Se)", "isotope": "209Bi", "quadrupole_coupling_size_MHz": 11.3, "highest_NQR_line_MHz": 1.82}, "Bi6": {"Vzz_1e21_V_per_m2": 19.0, "asymmetry": 0.18, "Vzz_axis": "towards a neighbouring Se", "isotope": "209Bi", "quadrupole_coupling_size_MHz": 193, "highest_NQR_line_MHz": 32.2}, "Bi7": {"Vzz_1e21_V_per_m2": -7.65, "asymmetry": 0.32, "Vzz_axis": "towards a neighbouring Se", "isotope": "209Bi", "quadrupole_coupling_size_MHz": 78.1, "highest_NQR_line_MHz": 12.9}, "Se1": {"Vzz_1e21_V_per_m2": 8.87, "asymmetry": 0.27}, "Se2": {"Vzz_1e21_V_per_m2": 11.6, "asymmetry": 0.02}, "Se3": {"Vzz_1e21_V_per_m2": 9.93, "asymmetry": 0.06}, "Se4": {"Vzz_1e21_V_per_m2": 10.0, "asymmetry": 0.19}, "Se5": {"Vzz_1e21_V_per_m2": -29.3, "asymmetry": 0.38}, "Se6": {"Vzz_1e21_V_per_m2": 5.48, "asymmetry": 0.32}, "Se7": {"Vzz_1e21_V_per_m2": -2.86, "asymmetry": 0.54}, "Se8": {"Vzz_1e21_V_per_m2": 7.1, "asymmetry": 0.29}, "Se9": {"Vzz_1e21_V_per_m2": 5.56, "asymmetry": 0.06}, "Se10": {"Vzz_1e21_V_per_m2": 3.39, "asymmetry": 0.89}, "Se11": {"Vzz_1e21_V_per_m2": 5.26, "asymmetry": 0.1}, "Se12": {"Vzz_1e21_V_per_m2": -28.3, "asymmetry": 0.39}}}, "structure": {"cell": {"a": 27.339, "b": 4.199, "c": 13.262, "beta": 107.61}, "sites": [["Cs", "2a", 0, 0, 0], ["Cs", "2a", 0.2717, 0, 0.7462], ["Cs", "2a", 0.6141, 0, 0.3116], ["Bi", "2a", 0.1384, 0, 0.8854], ["Bi", "2a", 0.3207, 0, 0.4031], ["Bi", "2a", 0.3607, 0, 0.0935], ["Bi", "2a", 0.5544, 0, 0.6238], ["Bi", "2a", 0.7269, 0, 0.1418], ["Bi", "2a", 0.9163, 0, 0.6621], ["Bi", "2a", 0.9613, 0, 0.3578], ["Se", "2a", 0.0325, 0, 0.7569], ["Se", "2a", 0.0661, 0, 0.4746], ["Se", "2a", 0.2163, 0, 0.2927], ["Se", "2a", 0.2468, 0, 1.0058], ["Se", "2a", 0.4087, 0, 0.7932], ["Se", "2a", 0.44, 0, 0.4991], ["Se", "2a", 0.4715, 0, 0.2104], ["Se", "2a", 0.6194, 0, 0.0297], ["Se", "2a", 0.659, 0, 0.7477], ["Se", "2a", 0.8093, 0, 0.5466], ["Se", "2a", 0.8415, 0, 0.2596], ["Se", "2a", 0.8654, 0, 0.9599]], "relaxed_in": "r²SCAN+rVV10", "starting_structure": "a measured one from the Crystallography Open Database"}, "ground_state": {"method": "r²SCAN+rVV10", "program": "dft", "energy_above_hull_meV_per_atom": 3, "magnetic_order": "none"}, "notes_on_the_results": {"notes": ["By Löwdin's projections, Bi3's p orbital along the axis of Vzz holds 0.74 electrons, and the two across it 0.80 each on average; Bi6's p orbital along the axis of Vzz holds 0.75 electrons, and the two across it 0.80 each on average; Bi7's p orbital along the axis of Vzz holds 0.77 electrons, and the two across it 0.76 each on average. These counts move charge from anions to cations, so they compare only between sites with like neighbours, and to about 0.03 electron. In our tests an imbalance of under 0.2 electron followed the gradient poorly.", "Where the asymmetry is near 1, Vzz's sign and axis say little."]}, "run_times": {"this_property": ["r²SCAN+rVV10 single point with electric field gradients (22 atoms, 60 k-points, 800 eV cutoff): 3.2 min on 16 vCPUs (AMD EPYC).", "r²SCAN+rVV10 single point (22 atoms, 60 k-points): 61 s on 16 vCPUs (AMD EPYC).", "Together these used 67 vCPU-minutes."]}}